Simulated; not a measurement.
{"stack_from_the_bottom_up": "NiAl(110) | about 7.5 Cl atoms per nm² | NiAl(110)", "subject": "The electrical resistance and the adhesion of a join that holds foreign atoms, such as an etch, a precursor or the air leaves, as at the floor of a via in a chip's wiring.", "series": ["Conductors on both sides of about 7.5 Cl atoms per nm² (what changes is the conductor)", "NiAl(110) | about 7.5 Cl atoms per nm² | another conductor (what changes is that conductor, and with it the match of the lattices)", "Cl between two crystals of NiAl(110) (what changes is its amount)", "About 7.5 foreign atoms per nm² between two crystals of NiAl(110) (what changes is their element)"], "method": {"structure": "Plane-wave PAW r²SCAN in our DFT code, at 0 K, with a smooth cutoff centred on 480 eV and no spin–orbit coupling. The slab has 104 atoms and 58 Å², with vacuum beyond it and a dipole correction. Its crystals share one plane lattice, at which each bulk was relaxed along the normal. Each lead's outer planes keep that bulk's spacing, and the upper ones move as one block. The rest was relaxed with 12 k-points in the plane and 0.2 eV of Gaussian smearing, without spin.", "search": "The learned potentials PET-MAD-XS and PET-MAD proposed forms, in 1,260 relaxations and short anneals. Those varied each crystal's translation and twin, the foreign atoms' places, those of a compound's unlike atoms, and the number of each lead's atoms at its face (by whole formula units), which come from or go to its bulk. 4 of 4 independent searches ended within 0.01 J/m² of PET-MAD's lowest. r²SCAN relaxed 14 forms, and the lowest that kept both leads' crystals whole is given, whose start PET-MAD had put 0.05 J/m² over its own. The faces, their orientation and the repeat were chosen, and the foreign atoms were kept at the join and from forming a gas's molecules, so their loss wasn't tried.", "resistance": "Landauer transmission at zero bias between two semi-infinite perfect crystals, from plane-wave PAW DFT in our DFT code, in r²SCAN, PBEsol and LAK (the meta-GGA of Lebeda, Aschebrock and Kümmel), all on one structure. The junction's potential comes from a slab of 204 atoms, with about 15 Å or more of each crystal, k-points that span 38 Å or more, a Gaussian smearing of 0.1 eV and no search for lower electronic states. Each crystal's potential comes from a bulk run of its own. The plane waves fade out smoothly around 480 eV in r²SCAN, 390 eV in PBEsol and 570 eV in LAK. The conductance per area, G, is averaged over the electrons' energies at 300 K, with the atoms at rest, and is summed over 1,254 inequivalent k-points in r²SCAN, which the program refined. With G₁ and G₂ the perfect crystals' ballistic conductances, the specific resistance is 1/G − (1/G₁ + 1/G₂)/2, a formula that takes the arriving electrons' directions to be randomised. 1 fΩ m² is 10⁻¹⁵ Ω m².", "adhesion": "The work of separation is the least that was found for a cut at the join, with the foreign atoms free to take any place on either face, so a fast crack may need more. The leads' atoms only relax after each such move, though that can rebuild a face. None comes from or goes to the bulk on parting, so the faces keep any vacancies of the join. The potentials relaxed 693 partings, and r²SCAN their best 6. Those came from two independent searches, whose works agreed within 0.01 J/m². They tried other places for the foreign atoms only in cuts that ran among them or within about a plane of the nearest, though then from any depth, and only relaxed the other cuts. Each half keeps the stack's plane lattice, and was shaken and relaxed by r²SCAN, with no other search for reconstructions. The energies are single points with 30 k-points and 0.15 eV of smearing, extrapolated to none, each with a search for lower electronic states, which tries other magnetic orders in r²SCAN only. PBEsol and RPBE use r²SCAN's structures, scaled evenly to their own mean volume of the two leads."}, "checks_and_errors": {"resistance": "This method missed its lab check. On sharp joins of 27 pairs of elemental metals, the main method differed from the resistances measured in cold, mostly sputtered multilayers by a factor of 1.8 on average, with 16 too high, and several off by over threefold. A magnet counted by a quarter of the sum of its two spins' resistances. Without the 4 pairs that mix most in those samples the mean factor was 1.6. Where two pairs' measurements differ by over 75%, it ordered them rightly 83% of the time. Through a layer of h-BN it was many orders of magnitude under the one measurement, whose transferred sheet may not have been in clean contact. We found no usable measurement for a conducting liner, a residue or a compound's join. As a second code, SIESTA with TBtrans repeated 88 of our smaller junctions in PBEsol, on the same structures and by the same formula. Of those, 53 had a liner or residue, and 81 were drawn at random. It gave no result on 2 more. It hadn't finished 2 more. Our DFT code's whole resistance differed from SIESTA's by a median 1.9%, and by at most 17%.", "adhesion": "Works of adhesion missed our lab check, on 12 similar pairs, nearly all with Cu. Clean cells at 0 K differed from the measurements, most of which were made hot, by 99% of their size on average (10 too high).", "our_tests_of_these_stacks": "In 12 stacks, longer leads with refined k-points moved the resistance by under 4%, but by 9% through graphene. In eight, denser k-points moved the work by under 1%. The structure is far less sure. Nearly tied forms have differed twofold in resistance. In ten such joins a repeat of 1.6 to 2 times the area, with nearly the same amount, changed the resistance by a median 11% and by up to 33%. It changed the work by a median 11% and by up to 43%, except that the weakest join's doubled. Those changes include any misses of the searches. In 12 drawn at random, a search of twice the effort from another seed ended over 0.01 J/m² lower twice and higher twice, by up to 0.09 J/m² (about 4% of a typical work). ", "limits": "A join with foreign atoms is in the lowest form that was found with the conductors' faces free to rearrange, and not as a process would leave it. Leads of one conductor are aligned or twinned, so their clean join has no ordinary grain boundary and little or no resistance, whereas two conductors' has its own. The repeat is too small for wide islands. Semilocal functionals can make an oxide or a halide conduct too well."}, "layers_in_r²SCAN": {"lower NiAl": {"crystal": "CsCl type", "surface_cells": 5, "principal_strains_in_the_plane_percent": [0.0, 0.0], "strain_along_the_normal_percent": 0.0}, "Cl": {"atoms": {"Cl": 4}, "atoms_per_nm2": 6.9, "range_of_their_heights_A": 0.19}, "upper NiAl": {"crystal": "CsCl type", "surface_cells": 5, "principal_strains_in_the_plane_percent": [0.0, 0.0], "strain_along_the_normal_percent": 0.0, "least_angle_between_its_closest_rows_and_those_of_the_crystal_below_deg": 0}, "the_conductor's_atoms_at_the_join_beyond_two_perfect_faces": 0}, "resistance": {"by_method": {"r²SCAN": {"specific_resistance_fOhm_m2": 26.1, "conductance_per_fOhm_m2": 0.037, "perfect_crystal's_ballistic_conductance_per_fOhm_m2": 1.03, "percent_of_channels_reflected": 96.4, "program's_estimate_of_the_k_sum's_error_in_the_conductance_percent": 1.0}, "PBEsol": {"specific_resistance_fOhm_m2": 21.2, "conductance_per_fOhm_m2": 0.04516, "perfect_crystal's_ballistic_conductance_per_fOhm_m2": 1.03, "percent_of_channels_reflected": 95.6, "program's_estimate_of_the_k_sum's_error_in_the_conductance_percent": 1.0}, "LAK": {"specific_resistance_fOhm_m2": 28.7, "conductance_per_fOhm_m2": 0.03373, "perfect_crystal's_ballistic_conductance_per_fOhm_m2": 1.03, "percent_of_channels_reflected": 96.7, "program's_estimate_of_the_k_sum's_error_in_the_conductance_percent": 1.0}}, "range_across_methods_as_percent_of_their_mean": 29.6, "what_it_adds_to_a_via_of_10_by_10_nm_in_r²SCAN_ohm": 261}, "adhesion": {"the weakest cut": {"work_of_separation_J_m2": {"r²SCAN": 0.07, "PBEsol": 0.06, "RPBE": -0.03}, "Cl_atoms_on_each_half": {"lower": 0, "upper": 4}, "outer_layers_of_each_relaxed_half_ending_at_its_face": {"lower": "5 Al + 5 Ni / 5 Al + 5 Ni / 5 Al + 5 Ni", "upper": "5 Al + 5 Ni / 5 Al + 5 Ni / 4 Cl"}, "work_functions_of_the_parted_faces_in_r²SCAN_eV": {"lower half": 4.85, "upper half": 4.9}}}, "other_low_forms": [{"r²SCAN_energy_over_the_given_form_J_m2": 0.01, "the_conductor's_atoms_at_the_join_beyond_two_perfect_faces": -2, "r²SCAN_specific_resistance_fOhm_m2": 21.1}, {"r²SCAN_energy_over_the_given_form_J_m2": 0.01, "the_conductor's_atoms_at_the_join_beyond_two_perfect_faces": -2, "r²SCAN_specific_resistance_fOhm_m2": 21.7}], "with_copper_for_comparison": {"Cu(111) | about 7.5 Cl atoms per nm² | Cu(111)": {"specific_resistance_fOhm_m2": {"r²SCAN": 3.69, "PBEsol": 2.92, "LAK": 4.34}, "work_of_separation_J_m2": {"r²SCAN": 0.26, "PBEsol": 0.26, "RPBE": -0.12}}}, "bonds_and_charges_in_r²SCAN": {"Cl": {"its_atoms": {"Cl": {"atoms": 4, "mean_bader_charge_e": -0.76}}, "their_neighbours": {"Cl-Al": {"shortest_A": 2.3, "within_2.68_A": {"for_each_atom": 1.2, "mean_A": 2.37}}, "Cl-Cl": {"shortest_A": 3.53}, "Cl-Ni": {"shortest_A": 2.36, "within_2.78_A": {"for_each_atom": 1.2, "mean_A": 2.42}}}, "the_leads'_atoms_that_it_touches_beyond_that_range": {"Ni": {"atoms": 5, "mean_bader_charge_e": -1.5}, "Al": {"atoms": 5, "mean_bader_charge_e": 1.88}}}, "the leads' deeper relaxed planes": {"lower NiAl": {"Al": {"atoms": 10, "mean_bader_charge_e": 1.96}, "Ni": {"atoms": 10, "mean_bader_charge_e": -1.81}}, "upper NiAl": {"Ni": {"atoms": 10, "mean_bader_charge_e": -1.87}, "Al": {"atoms": 10, "mean_bader_charge_e": 1.96}}}, "net_bader_charge_e_per_nm2": {"Cl": -5.2}}, "notes": ["From the bottom up, the repeat's layers of atoms around the Cl are 5 Al + 5 Ni / 4 Cl / 5 Al + 5 Ni / 5 Al + 5 Ni, with 3.6, 2.0 and 2.0 Å between their mean heights. One plane there is crossed by no bond of under 2.85 Å between the leads' atoms.", "A small or negative work, as in r²SCAN, PBEsol and RPBE, is unsure, since these methods have no long-range dispersion and only r²SCAN relaxed the gap. A negative one can mean that the rearranged halves lie lower, or that the faces repel at that gap in that method."], "structure": {"about": "The relaxed slab. Its first 20 atoms and its next 20 are perfect crystal, which the lower and the upper lead continue.", "cell_A": [[7.0148, 0.0, 0.0], [2.3382, 8.267, 0.0], [0.0, 0.0, 35.0]], "atoms_A": [["Al", 7.015, 2.48, 8.525], ["Al", 2.338, 5.787, 8.525], ["Al", 2.338, 0.827, 8.525], ["Al", 4.676, 4.133, 8.525], ["Al", 7.015, 7.44, 8.525], ["Ni", 4.676, 1.653, 8.525], ["Ni", 7.015, 4.96, 8.525], ["Ni", 0.0, 0.0, 8.525], ["Ni", 2.338, 3.307, 8.525], ["Ni", 4.676, 6.614, 8.525], ["Al", 5.846, 0.827, 6.5], ["Al", 1.169, 4.133, 6.5], ["Al", 3.507, 7.44, 6.5], ["Al", 3.507, 2.48, 6.5], ["Al", 5.846, 5.787, 6.5], ["Ni", 3.507, 0.0, 6.5], ["Ni", 5.846, 3.307, 6.5], ["Ni", 8.184, 6.614, 6.5], ["Ni", 1.169, 1.653, 6.5], ["Ni", 3.507, 4.96, 6.5], ["Ni", 1.581, 5.198, 26.181], ["Ni", 6.257, 1.891, 26.181], ["Ni", 6.257, 6.852, 26.181], ["Ni", 3.919, 3.545, 26.181], ["Ni", 1.581, 0.238, 26.181], ["Al", 6.257, 4.371, 26.181], ["Al", 3.919, 1.065, 26.181], ["Al", 3.919, 6.025, 26.181], ["Al", 1.581, 2.718, 26.181], ["Al", 8.595, 7.678, 26.181], ["Ni", 7.426, 3.545, 28.206], ["Ni", 5.088, 0.238, 28.206], ["Ni", 5.088, 5.198, 28.206], ["Ni", 2.75, 1.891, 28.206], ["Ni", 2.75, 6.852, 28.206], ["Al", 5.088, 2.718, 28.206], ["Al", 5.088, 7.678, 28.206], ["Al", 2.75, 4.371, 28.206], ["Al", 0.411, 1.065, 28.206], ["Al", 7.426, 6.025, 28.206], ["Al", 3.509, 7.44, 14.665], ["Al", 3.507, 2.479, 14.666], ["Al", 5.845, 5.788, 14.661], ["Al", 5.845, 0.828, 14.671], ["Al", 1.17, 4.133, 14.665], ["Ni", 8.184, 6.614, 14.487], ["Ni", 1.17, 1.653, 14.487], ["Ni", 3.508, 4.96, 14.487], ["Ni", 3.508, 0.001, 14.488], ["Ni", 5.845, 3.307, 14.486], ["Al", 2.339, 5.787, 12.575], ["Al", 2.339, 0.827, 12.574], ["Al", 4.677, 4.134, 12.574], ["Al", 7.015, 7.441, 12.575], ["Al", 7.015, 2.481, 12.575], ["Ni", 7.016, 4.96, 12.546], ["Ni", -0.001, 0.002, 12.548], ["Ni", 2.34, 3.307, 12.544], ["Ni", 4.676, 6.615, 12.545], ["Ni", 4.677, 1.654, 12.546], ["Al", 1.17, 4.134, 10.541], ["Al", 3.507, 7.441, 10.541], ["Al", 3.508, 2.48, 10.54], ["Al", 5.846, 5.787, 10.541], ["Al", 5.846, 0.827, 10.541], ["Ni", 5.846, 3.307, 10.551], ["Ni", 8.184, 6.614, 10.551], ["Ni", 1.17, 1.654, 10.55], ["Ni", 3.508, 4.961, 10.551], ["Ni", 3.508, 0.0, 10.55], ["Ni", 2.729, 1.885, 20.192], ["Ni", 2.809, 6.779, 20.27], ["Ni", 7.367, 3.578, 20.214], ["Ni", 5.122, 0.225, 20.163], ["Ni", 5.072, 5.234, 20.34], ["Al", 0.439, 1.126, 20.018], ["Al", 7.474, 6.061, 20.051], ["Al", 5.073, 2.764, 20.124], ["Al", 5.164, 7.755, 20.036], ["Al", 2.742, 4.351, 20.161], ["Ni", 1.616, 0.261, 22.039], ["Ni", 1.581, 5.242, 22.106], ["Ni", 6.29, 1.906, 22.062], ["Ni", 6.283, 6.893, 22.067], ["Ni", 3.922, 3.567, 22.128], ["Al", 8.631, 7.713, 22.134], ["Al", 6.271, 4.399, 22.185], ["Al", 3.953, 1.093, 22.125], ["Al", 3.939, 6.058, 22.228], ["Al", 1.584, 2.745, 22.138], ["Ni", 2.729, 6.851, 24.19], ["Ni", 7.431, 3.542, 24.172], ["Ni", 5.084, 0.231, 24.152], ["Ni", 5.083, 5.184, 24.202], ["Ni", 2.754, 1.89, 24.147], ["Al", 7.418, 6.033, 24.15], ["Al", 5.098, 2.709, 24.148], ["Al", 5.089, 7.687, 24.141], ["Al", 2.744, 4.373, 24.161], ["Al", 0.419, 1.065, 24.133], ["Cl", 4.208, 6.566, 18.309], ["Cl", 3.495, 3.002, 18.247], ["Cl", 6.186, 0.716, 18.118], ["Cl", 7.432, 4.735, 18.148]]}, "run_times": ["r²SCAN relaxation of a bulk crystal, in our DFT code (2 atoms): 6 s on 8 vCPUs (AMD EPYC).", "r²SCAN relaxation of the bulk crystals on their common plane lattice, in our DFT code (2 atoms): 13 s on 16 vCPUs (AMD EPYC).", "search for the stack's forms with the learned potentials PET-MAD-XS and PET-MAD, 4 runs (102 atoms): 1,309 to 2,614 s each on 16 vCPUs (AMD EPYC, Intel Xeon).", "r²SCAN relaxation of the stack, in our DFT code, 14 runs (102 to 108 atoms): 11 to 25 s each on one H200.", "r²SCAN single point of a strained bulk crystal, in our DFT code (2 atoms): 12 s on 16 vCPUs (AMD EPYC).", "r²SCAN single point, in our DFT code, 3 runs (102 to 104 atoms): 39 to 43 s each on one H200.", "search for the weakest cut with the learned potentials PET-MAD-XS and PET-MAD, 2 runs (104 atoms): 123 to 127 s each on 16 vCPUs (AMD EPYC).", "r²SCAN relaxation of one of the parted halves, in our DFT code, 12 runs (50 to 54 atoms): 7 to 11 s each on one H200.", "r²SCAN single point, in our DFT code, 2 runs (50 to 54 atoms): 311 to 379 s each on 16 vCPUs (AMD EPYC).", "PBEsol relaxation of a bulk crystal, in our DFT code (2 atoms): 8 s on 8 vCPUs (AMD EPYC).", "PBEsol single point, in our DFT code, 3 runs (50 to 104 atoms): 128 to 307 s each on 16 vCPUs (AMD EPYC).", "RPBE relaxation of a bulk crystal, in our DFT code (2 atoms): 11 s on 8 vCPUs (AMD EPYC).", "RPBE single point, in our DFT code, 3 runs (50 to 104 atoms): 154 to 342 s each on 16 vCPUs (AMD EPYC).", "r²SCAN transmission in our DFT code, 3 runs (202 to 204 atoms): 67 to 86 s each on one H200.", "r²SCAN transmission in our DFT code (204 atoms): 6,714 s on 32 vCPUs (Intel Xeon).", "PBEsol transmission in our DFT code (204 atoms): 49 s on one H200.", "PBEsol transmission in our DFT code (204 atoms): 4,715 s on 32 vCPUs (AMD EPYC).", "LAK transmission in our DFT code (204 atoms): 105 s on one H200.", "LAK transmission in our DFT code (204 atoms): 16,217 s on 32 vCPUs (AMD EPYC 9755)."]}